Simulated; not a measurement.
{"formula": "Pr2O2Te", "space_group": "I4/mmm", "property": "surface energy and band edges", "of": {"face": "(0 0 1)", "termination": "half a plane of Te, with Pr at 2.08 Å beneath it as cut"}, "method": {"name": "r²SCAN on a slab, with HSE06 for the band edges that are marked so", "program": "our DFT code", "known_error": "In our tests on ten faces, ionisation energies were on average 0.4 eV off in HSE06 and 0.8 in r²SCAN, and up to 1.1 and 1.7 too low (MgO), and seven faces' affinities 0.3 and 0.4 eV off on average, and up to 0.9 and 1.2; the surface energy is untested."}, "notes": ["The cut leaves half of one plane on each side, and a face that ends in a whole plane can have very different values.", "The cut breaks 23.8 Pr–Te (3.57 Å) bonds per nm², for the two new faces together.", "The band edges leave out the 4f levels of Pr, which may really lie in the gap and set the ionisation energy or the affinity.", "The slab is bare and stoichiometric. A learned potential (PET-OMat) chose its cut and starting positions, from which r²SCAN relaxed it, with its middle held. A reconstruction may have been missed.", "The remaining notes are on the crystal's structure and ground state.", "Pr is calculated as trivalent, with its 4f electrons held in the core, so their moment and levels are left out. Its PAW file is pslibrary's, regenerated with an added f projector that was set by agreement with VASP.", "Pr's filled 4f level can really lie above the anions' bands, and narrow the gap greatly.", "The gap in r²SCAN is usually too narrow, unless a real 4f level lies inside it.", "With spin–orbit coupling a gap in r²SCAN is usually too narrow, so it needn't be nearer the real one than the gap without.", "The ground state's values with spin–orbit coupling are our DFT code's without it, plus the changes that VASP finds in r²SCAN, since our DFT code can't add it with our PAW files that hold 4f electrons in the core."], "caution": "The crystal's structure or ground state is in some doubt; see the notes after the results.", "values": {"surface_energy_J_per_m2": 0.72, "ionisation_energy_eV": 6.17, "electron_affinity_eV": 4.12, "ionisation_energy_hse06_eV": 6.38, "electron_affinity_hse06_eV": 4.02, "gap_at_face_eV": 2.05, "tensile_surface_stress_averaged_over_directions_N_per_m": 0.2, "outer_atoms_move_out_from_slab_middle_A": {"Te": -0.29}}, "structure": {"cell": {"a": 4.097, "c": 13.063}, "sites": [["Pr", "4e", 0, 0, 0.3406], ["O", "4d", 0, 0.5, 0.25], ["Te", "2a", 0, 0, 0]], "relaxed_in": "r²SCAN", "starting_structure": "a measured one from the Crystallography Open Database", "slab": {"atoms": 30, "thickness_A": 19.6, "surface_cell": {"a": 5.79, "b": 5.79, "gamma": 90.0}}}, "ground_state": {"method": "r²SCAN", "program": "our DFT code", "energy_above_hull_meV_per_atom": 0, "magnetic_order_without_4f_moments": "none"}, "notes_on_the_results": {"notes": ["The values leave out spin–orbit coupling, which takes the crystal's gap from 2.05 to 1.93 eV, and can move both band edges.", "The remaining notes are on the crystal's structure and ground state.", "The ground state's band edges weren't searched for again with spin–orbit coupling, so its gap with that may be too wide."]}, "run_times": {"this_property": ["The learned potential PET-OMat, first guess at the structure, which DFT may not use (5 atoms): 7 s on 4 vCPUs (AMD EPYC).", "The learned potential PET-OMat, screening and relaxations of candidate slabs, 3 runs (at most 128 atoms): from 29 s (1 face) to 2.0 min (12 faces) on 16 vCPUs (AMD EPYC), summing to 3.2 min.", "Our DFT code, r²SCAN relaxation in a fixed cell, 2 runs (cell with vacuum, 5 steps): 33 s (25 atoms, 8 k-points) and 47 s (20 atoms, 9 k-points) on 4 vCPUs.", "Our DFT code, r²SCAN single point, 4 runs: from 4 s (5 atoms, 135 k-points) to 30 s (25 atoms, 15 k-points, cell with vacuum) on 4 vCPUs, summing to 64 s.", "Our DFT code, r²SCAN relaxation in a fixed cell (30 atoms, 9 k-points, cell with vacuum, 6 steps): 47 s on 4 vCPUs (Intel Xeon 6975P-C).", "Our DFT code, r²SCAN relaxation in a fixed cell, 4 runs (cell with vacuum): from 10 s (20 atoms, 16 k-points, 5 steps) to 63 s (30 atoms, 16 k-points, 6 steps) on 16 vCPUs, summing to 2.8 min.", "Our DFT code, r²SCAN single point, 4 runs (cell with vacuum): from 19 s (30 atoms, 15 k-points) to 44 s (35 atoms, 15 k-points) on 16 vCPUs (Intel Xeon), summing to 2.1 min.", "Our DFT code, r²SCAN single point, 6 runs: from 10 s (5 atoms, 105 k-points) to 40 s (20 atoms, 15 k-points, cell with vacuum) on 4 vCPUs (Intel Xeon), summing to 2.5 min.", "Our DFT code, r²SCAN single point with band energies, 3 runs (cell with vacuum): from 48 s (30 atoms, 15 k-points, bands at 32 k-points) to 62 s (35 atoms, 15 k-points, bands at 24 k-points) on 16 vCPUs (Intel Xeon), summing to 2.7 min.", "Our DFT code, r²SCAN single point with band energies, 2 runs (5 atoms, bands at 1 k-point): 5 s (75 k-points) and 8 s (147 k-points) on 4 vCPUs.", "Our DFT code, HSE06 single point with band energies (5 atoms, 147 k-points, bands at 4 k-points): 53 s on 16 vCPUs (Intel Xeon).", "Our DFT code, HSE06 single point, 3 runs (9 k-points, cell with vacuum): from 3.0 min (20 atoms) to 6.8 min (25 atoms) on 16 vCPUs (Intel Xeon), summing to 13 min.", "Together these used 7.0 vCPU-hours.", "These runs were for 4 cuts of its faces together."]}}